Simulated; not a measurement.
{"formula": "BaPdGe3", "space_group": "I4mm", "property": "surface energy and work function", "of": {"face": "(0 0 1)", "terminations": ["half a plane of Ba, with Ge at 1.08 Å beneath it as cut", "half a plane of Ba, with Pd at 1.53 Å beneath it as cut"]}, "method": {"name": "r²SCAN on a slab", "program": "dft", "known_error": "In our r²SCAN tests, work functions were 0.2 eV too low on average and up to 0.7 (37 faces of 16 crystals), and five elements' mean surface energies within 21% of measurement; compounds' are untested."}, "notes": ["The surface stress is rough: in our test on one face of a metal, it went from 0.8 to 1.9 N/m with the mesh and the thickness.", "The cut leaves half of one plane on each side, and a face that ends in a whole plane can have very different values.", "The cut breaks 28.7 Ba–Ge (3.41 to 3.49 Å), 12.0 Ba–Pd (3.58 to 3.68 Å) and 4.8 Pd–Ge (2.61 Å) bonds per nm², for the two new faces together.", "The slab's two sides differ, so its energy and stress are their means, and any pair of numbers is in the order of the terminations.", "The slab is bare and stoichiometric. A learned potential (PET-OMat) chose its cut and starting positions, from which r²SCAN relaxed it, with its middle held. A reconstruction may have been missed, and no other thickness was tried."], "caution": "Some of these results are doubtful; see the notes after them.", "values": {"mean_surface_energy_J_per_m2": 0.89, "work_function_eV": [2.23, 1.63], "mean_tensile_surface_stress_averaged_over_directions_N_per_m": 0.3, "outer_atoms_move_out_from_slab_middle_A": [{"Ba": -0.15}, {"Ba": -0.3}]}, "structure": {"cell": {"a": 4.574, "c": 10.424}, "sites": [["Ba", "2a", 0, 0, 0], ["Pd", "2a", 0, 0, 0.3529], ["Ge", "2a", 0, 0, 0.6038], ["Ge", "4b", 0, 0.5, 0.2465]], "relaxed_in": "r²SCAN", "starting_structure": "a calculated one from the Materials Project", "slab": {"atoms": 30, "thickness_A": 15.6, "surface_cell": {"a": 6.47, "b": 6.47, "gamma": 90.0}}}, "ground_state": {"method": "r²SCAN", "program": "dft", "energy_above_hull_meV_per_atom": 0, "magnetic_order": "none"}, "notes_on_the_results": {"notes": ["The final run, on a finer mesh than the relaxation's, leaves forces of up to 0.10 eV/Å, so the moves are rough.", "Another cut of this face gives 0.89 J/m², as the mean of its two sides."]}, "run_times": {"this_property": ["The learned potential PET-OMat, first guess at the structure, which DFT may not use (5 atoms): 6 s on 4 vCPUs (Intel Xeon).", "The learned potential PET-OMat, screening and relaxations of candidate slabs, 3 runs (at most 112 atoms): from 29 s (1 face) to 2.3 min (12 faces) on 16 vCPUs (AMD EPYC), summing to 3.4 min.", "r²SCAN relaxation in a fixed cell, 5 runs (cell with vacuum): from 18 s (15 atoms, 64 k-points, 4 steps) to 1.8 min (40 atoms, 30 k-points, 4 steps) on 16 vCPUs (AMD EPYC), summing to 4.8 min.", "r²SCAN single point, 7 runs: from 29 s (10 atoms, 1,053 k-points) to 2.8 min (40 atoms, 63 k-points, cell with vacuum) on 16 vCPUs, summing to 9.2 min.", "r²SCAN single point, 3 runs: from 68 s (15 atoms, 144 k-points, cell with vacuum) to 1.7 min (5 atoms, 1,872 k-points) on 4 vCPUs (AMD EPYC), summing to 4.0 min.", "Together these used 4.9 vCPU-hours.", "These runs were for 5 cuts of its faces together."]}}